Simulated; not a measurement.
{"formula": "Zn", "space_group": "P6_3/mmc", "property": "relaxed structure and ground state", "method": {"name": "LDA", "program": "dft", "in_general": "The crystal is relaxed with density functional theory in a plane-wave PAW code, using LDA, the local density approximation, with spin. DFT starts from a learned potential's guess (PET-MAD or PET-OMat) where that lies near the starting structure, and from the starting structure too where the guess goes far. A few collinear magnetic orders are tried wherever a moment survives, and the relaxation keeps the starting symmetry unless such an order lowers it. All this is at 0 K, for perfectly ordered crystals, without zero-point energy, spin–orbit coupling, a Hubbard U or long-range dispersion forces."}, "values": {"volume_Å3_per_atom": 13.48, "density_g_per_cm3": 8.06, "formation_energy_eV_per_atom": 0.0, "band_gap_eV": 0.0, "magnetic_order": "none"}, "structure": {"cell": {"a": 2.585, "c": 4.656}, "sites": [["Zn", "2c", "1/3", "2/3", 0.25]], "relaxed_in": "LDA", "starting_structure": "a measured one from the Crystallography Open Database", "before_relaxation": {"space_group": "P6_3/mmc", "cell": {"a": 2.665, "c": 4.947}, "sites": [["Zn", "2c", "1/3", "2/3", 0.25]]}}, "measured": ["Measured at an unlisted temperature: a = 2.665 Å and c = 4.947 Å (Wyckoff, Crystal Structures, volume 1, 1963; COD 9008522). The relaxed volume is 11.4% smaller."], "notes_on_the_results": {"notes": ["Relaxed Zn: space group P6_3/mmc, 2 atoms in the primitive cell, 13.48 Å³ per atom, 8.06 g/cm³", "Neighbours: Zn has 12 Zn (6 at 2.59 and 6 at 2.77 Å) [anticuboctahedron].", "DFT ends in this structure both from the starting structure and from a learned potential's guess.", "Formation energy: 0.000 eV per atom, from hcp Zn (space group P6_3/mmc).", "Magnetism: no moments. No lower state came from starting with parallel spins.", "Band gap (LDA): none, so it is a metal. The density of states at the Fermi level, averaged over about 0.1 eV, is 0.18 per eV per atom."]}, "run_times": {"this_calculation": ["LDA single point, 4 runs (2 atoms): from 1 s (405 k-points, spin-polarised) to 2 s (2,304 k-points, spin-polarised, light settings) on 4 vCPUs (AMD EPYC), summing to 5 s.", "LDA relaxation, 6 runs (2 atoms): from 2 s (1,568 k-points, 2 steps) to 21 s (9,464 k-points, 9 steps) on 4 vCPUs (AMD EPYC), summing to 52 s.", "LDA single point with band energies (2 atoms, 2,025 k-points, bands at 540 k-points): 2 s on 4 vCPUs (AMD EPYC).", "Together these used 3.9 vCPU-minutes."]}}